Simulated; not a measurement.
{"formula": "RhAu8", "space_group": "I4/mmm", "property": "electric field gradients and quadrupole couplings", "method": {"name": "r²SCAN", "program": "dft", "known_error": "These runs use's own PAW data, which differ from the ground state's."}, "notes": ["The gradients are for atoms at rest. Vzz is the tensor's principal value of largest size. A coupling is the size of eQVzz/h, for the isotope's tabulated quadrupole moment Q (Stone, IAEA, INDC(NDS)-0833, 2021). A site's number counts its element's sites in the structure's order.", "Spin–orbit coupling is left out, which can move the gradients at and beside Au. In our tests it moved some heavy elements' by next to nothing, and Bi's in Bi₂Se₃ by over half."], "caution": "Some of these results are doubtful; see the notes after them.", "structure": {"cell": {"a": 8.68, "c": 4.082}, "sites": [["Rh", "2a", 0, 0, 0], ["Au", "8h", 0.3362, 0.3362, 0], ["Au", "8i", 0.3304, 0, 0]], "relaxed_in": "r²SCAN", "starting_structure": "a calculated one from the Alexandria database"}, "values": {"sites": {"Rh": {"Vzz_1e21_V_per_m2": 0.65, "asymmetry": 0.0}, "Au1": {"Vzz_1e21_V_per_m2": 2.69, "asymmetry": 0.12, "Vzz_axis": "at right angles to c", "isotope": "197Au", "quadrupole_coupling_size_MHz": 35.6, "highest_NQR_line_MHz": 17.8}, "Au2": {"Vzz_1e21_V_per_m2": -2.37, "asymmetry": 0.3, "Vzz_axis": "at right angles to c (along its bonds to Au and Rh)", "isotope": "197Au", "quadrupole_coupling_size_MHz": 31.4, "highest_NQR_line_MHz": 15.9}}}, "ground_state": {"method": "r²SCAN", "program": "dft", "energy_above_hull_meV_per_atom": 55, "magnetic_order": "none"}, "notes_on_the_results": {"notes": ["At Au1, a coarser mesh of k-points changes the gradient by 7%.", "By Löwdin's projections in the DFT code, Au1's d orbitals hold 9.75 electrons, and dxy + dx²−y² − (dxz + dyz)/2 − dz² is 0.00, with z along the axis of Vzz; Au2's d orbitals hold 9.76 electrons, and dxy + dx²−y² − (dxz + dyz)/2 − dz² is +0.01, with z along the axis of Vzz. These counts move charge from anions to cations, so they compare only between sites with like neighbours, and to about 0.03 electron. A positive imbalance makes Vzz more positive, but uneven p orbitals, which aren't counted, often outweigh it.", "The gradient at Au1 and Au2 is less sure than the known error says. Those of linear gold(I) were 11 to 38% too small, and those of square-planar gold(III) up to 1.9 mm/s off, most of all where the measured one is near zero.", "At Rh, a coarser mesh of k-points may change the gradient by up to a quarter, or by 0.04 × 10²¹ V/m² where it is small."]}, "run_times": {"this_property": ["r²SCAN single point with electric field gradients (9 atoms, 2,560 k-points): 2.9 min on 4 vCPUs (Intel Xeon).", "r²SCAN single point with electric field gradients on a coarser k-mesh as a check (9 atoms, 1,296 k-points): 2.1 min on 4 vCPUs (Intel Xeon).", "r²SCAN single point (9 atoms, 648 k-points): 23 s on 4 vCPUs (AMD EPYC).", "Together these used 21 vCPU-minutes."]}}